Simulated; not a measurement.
{"formula": "Na2CdGe2S6", "space_group": "Cc", "property": "Bader charges", "method": {"name": "r²SCAN, with Bader's analysis of the density", "program": "our DFT code", "known_error": "In our tests on over 100 crystals, our DFT code's and VASP's mean charges of an element differed by 0.01 e in the median, and by about 0.3 e at most, in perchlorates, where our DFT code's match a calculation with all the electrons."}, "notes": ["Sites are numbered by element in the order of the structure's list, and are given only where an element's atoms differ by 0.05 e or more.", "A Bader charge is not an oxidation state: in a salt it's usually smaller, and in an alloy it also counts how the atoms share the space.", "Our own script averages the atoms' charges, and gives any maximum of the density on a bond between two like atoms of a non-metal or metalloid to those atoms.", "The remaining notes are on the crystal's structure and ground state.", "The gap in r²SCAN is typically 20 to 30% too narrow, by our tests."], "values": {"mean_charges_e": {"Na": 0.88, "Cd": 0.93, "Ge": 1.44, "S": -0.93}, "charges_of_unlike_sites_e": {"S1": -0.94, "S2": -0.87, "S3": -0.95, "S4": -0.9, "S5": -0.98, "S6": -0.91}, "mean_basin_volumes_Å3": {"Na": 10.7, "Cd": 19.8, "Ge": 12.6, "S": 33.6}}, "structure": {"cell": {"a": 7.338, "b": 12.692, "c": 11.657, "beta": 98.74}, "sites": [["Na", "4a", 0, 0.0091, 0], ["Na", "4a", 0.109, 0.3001, 0.6366], ["Cd", "4a", 0.1693, 0.2503, 0.2895], ["Ge", "4a", 0.0419, 0.6385, 0.512], ["Ge", "4a", 0.3565, 0.0234, 0.7637], ["S", "4a", 0.0962, 0.0553, 0.2746], ["S", "4a", 0.1125, 0.4327, 0.8468], ["S", "4a", 0.304, 0.3417, 0.1265], ["S", "4a", 0.3497, 0.1864, 0.8159], ["S", "4a", 0.3707, 0.2804, 0.485], ["S", "4a", 0.3908, -0.0012, 0.575]], "relaxed_in": "r²SCAN", "starting_structure": "a measured one from the Crystallography Open Database"}, "ground_state": {"method": "r²SCAN", "program": "our DFT code", "energy_above_hull_meV_per_atom": 0, "magnetic_order": "none"}, "run_times": {"this_property": ["Our DFT code, r²SCAN single point with Bader charges (22 atoms, 75 k-points): 16 s on 16 vCPUs (AMD EPYC)."]}}